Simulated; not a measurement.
{"formula": "RbAg3S2", "space_group": "C2/m", "property": "effective masses", "method": {"name": "r²SCAN without spin–orbit coupling or phonons, as the bare bands' conductivity masses, averaged over each edge's carriers at 300 K", "program": "The DFT code and BoltzTraP2 26.3.1"}, "notes": ["A carrier's mass is the harmonic mean over directions.", "The distance to the next band is the least at one k-point, among the states within 0.1 eV of the edge.", "Coordinates of k are in the reciprocal axes of the conventional cell.", "The remaining notes are on the crystal's structure and ground state.", "r²SCAN puts Cu's and Ag's filled d levels too high, so such a compound's gap is typically 0.6 to 1.1 eV too narrow, and can close."], "caution": "Some of these results are doubtful; see the notes after them.", "values": {"electron_mass_mₑ": 0.27, "electron_masses_by_direction_mₑ": {"at 16° from c": 0.25, "along b": 0.26, "at 16° from the normal to the bc plane": 0.3}, "electron_density_of_states_mass_mₑ": 0.25, "effective_density_of_conduction_states_at_300_K_per_cm3": 3.1e+18, "conduction_bottom_at": "Γ", "distance_to_the_next_conduction_band_eV": 1.25, "hole_mass_mₑ": 0.86, "hole_masses_by_direction_mₑ": {"along b": 0.34, "at 26° from the normal to the ab plane": 2.7, "at 4° from [10−1]": 7.1}, "hole_density_of_states_mass_mₑ": 1.8, "effective_density_of_valence_states_at_300_K_per_cm3": 5.9e+19, "valence_top_at": "zone-boundary point k = (1, 0, −0.5)", "distance_to_the_next_valence_band_eV": 0.01}, "structure": {"cell": {"a": 16.073, "b": 4.298, "c": 8.858, "beta": 114.34}, "sites": [["Rb", "4i", 0.1329, 0, 0.0414], ["Ag", "4i", 0.0604, 0, 0.4054], ["Ag", "4i", 0.3111, 0, 0.5865], ["Ag", "4i", 0.4025, 0, 0.3493], ["S", "4i", 0.1967, 0, 0.704], ["S", "4i", 0.4805, 0, 0.773]], "relaxed_in": "r²SCAN", "starting_structure": "a calculated one from the Materials Project"}, "ground_state": {"method": "r²SCAN", "program": "dft", "energy_above_hull_meV_per_atom": 9, "magnetic_order": "none"}, "notes_on_the_results": {"notes": ["The gap of these bands, 0.58 eV, is well under HSE06's with spin–orbit coupling, 1.15, so a light band's mass is probably too light.", "The remaining notes are on the crystal's structure and ground state.", "Another structure of this formula, one from OQMD in space group P-3m1, lies 6 meV per atom below the crystal."], "on_the_method": {"known_error": "These bands' gap is far from HSE06's, which our tests don't cover, and a light band's mass can then be off by a factor of two or more."}}, "run_times": {"this_property": ["r²SCAN single point with band energies, 6 runs (12 atoms, 96 k-points): from 10 s (bands at 58 k-points) to 18 s (bands at 320 k-points) on 16 vCPUs (AMD EPYC), summing to 82 s.", "BoltzTraP2, band interpolation and Boltzmann transport (12 atoms, 4 bands, 693 irreducible k-points): 22 s on 4 vCPUs (Intel Xeon).", "Together these used 23 vCPU-minutes."]}}